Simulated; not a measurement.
{"formula": "Dy2Se3", "space_group": "Pnma", "property": "band gap", "method": {"name": "HSE06, without phonons or spin–orbit coupling", "program": "our DFT code", "known_error": "In our tests on six semiconductors with 4f electrons in the core, HSE06's gap was narrower than the measured one, mostly an edge of absorption, by 0.35 eV on average and by up to 0.6."}, "notes": ["Real 4f levels can lie within the gap, and absorb light below it.", "The remaining notes are on the crystal's structure and ground state.", "A real form can lie above another if it is made at high pressure or temperature. DFT can also misrank two forms, as r²SCAN puts rutile above anatase, and hcp Co above bcc.", "Dy is calculated as trivalent, with its 4f electrons held in the core, so their moment and levels are left out. Its PAW file is pslibrary's, regenerated with an added f projector that was set by agreement with VASP."], "values": {"band_gap_eV": 0.99, "gap_type": "direct", "valence_top_at": "Γ", "conduction_bottom_at": "Γ", "least_direct_gap_eV": 0.99}, "structure": {"cell": {"a": 11.095, "b": 4.008, "c": 10.974}, "sites": [["Dy", "4c", 0.0128, 0.25, 0.1871], ["Dy", "4c", 0.1931, 0.25, 0.5022], ["Se", "4c", 0.1186, 0.25, 0.944], ["Se", "4c", 0.2741, 0.25, 0.1947], ["Se", "4c", 0.4546, 0.25, 0.8738]], "relaxed_in": "r²SCAN", "starting_structure": "a calculated one from the Materials Project"}, "ground_state": {"method": "r²SCAN", "program": "our DFT code", "energy_above_hull_meV_per_atom": 25, "band_gap_eV": 0.66, "magnetic_order_without_4f_moments": "none"}, "notes_on_the_results": {"notes": ["The remaining notes are on the crystal's structure and ground state.", "The crystal lies 25 meV per atom above another structure of this formula, one built by analogy with a form of Y₂Se₃, in space group Fddd."]}, "run_times": {"this_property": ["Our DFT code, HSE06 single point (20 atoms, 32 k-points): 3.0 min on 32 vCPUs (AMD EPYC)."]}}